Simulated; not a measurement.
{"formula": "EuCrGeO5", "space_group": "Pbam", "property": "band gap and magnetic moments under pressure", "method": {"name": "r²SCAN+U (U = 1 eV on Cr), from cells of slightly less and more volume with the shape and atoms relaxed, at 0 K", "program": "dft", "known_error": "In our tests of r²SCAN on nine mostly stiff crystals without moments, the gap's dE/d ln V was on average 1.0 eV from the measured one and its dE/dP 7 meV per GPa, though a soft crystal's error per GPa can be many times that, and those tests say nothing of a magnet's slopes."}, "notes": ["The remaining notes are on the crystal's structure and ground state.", "r²SCAN puts Eu's filled 4f levels too high, which narrows the gap of a compound of divalent Eu or closes it, and its volume can be 5% too small. It also binds trivalent Eu too weakly, by about 0.6 eV for each Eu atom beyond its usual error, in our test against measurement.", "Beside the open 4f shell of trivalent Ce, Eu or Yb, the gap in r²SCAN+U usually opens at the 4f levels, and was 4 to 8 times too narrow in our tests on five oxides.", "r²SCAN+U can choose the wrong magnetic order, or give one to a crystal that really has none."], "caution": "Some of these results are doubtful; see the notes after them.", "values": {"gap_slope_with_pressure_meV_per_GPa": 4.2, "gap_slope_with_log_volume_eV": -0.75, "least_direct_gap_slope_with_log_volume_eV": -0.71, "log_moment_slope_with_log_volume": 0.14, "hydrostatic_bulk_modulus_GPa": 178}, "structure": {"cell": {"a": 7.465, "b": 8.489, "c": 5.753}, "sites": [["Eu", "4g", 0.1477, 0.3272, 0], ["Cr", "4e", 0, 0, 0.255], ["Ge", "4h", 0.1123, 0.6429, 0.5], ["O", "4f", 0, 0.5, 0.2914], ["O", "4g", 0.1591, 0.0552, 0], ["O", "4h", 0.1643, 0.0736, 0.5], ["O", "8i", 0.1031, 0.7843, 0.2594]], "relaxed_in": "r²SCAN+U (U = 1 eV on Cr)", "starting_structure": "a measured one from the Crystallography Open Database"}, "ground_state": {"method": "r²SCAN+U", "program": "dft", "energy_above_hull_meV_per_atom": 0, "band_gap_eV": 0.2, "magnetic_order": "antiferromagnetic"}, "notes_on_the_results": {"notes": ["With 1% less and more volume (steps of 0.01 in ln V), and the shape and atoms relaxed, in the same magnetic order, the pressure changes by +1.81 and −1.74 GPa, which is a bulk modulus of 178 GPa. Each 1% of volume changes a by 0.46%, b by 0.25% and c by 0.28%.", "The r²SCAN+U gap changes by +7 meV when squeezed and by −8 meV when stretched, so dE/d ln V is −0.75 eV and dE/dP is 4.2 meV per GPa.", "The least direct gap changes by +7 meV when squeezed and by −7 meV when stretched, so its dE/d ln V is −0.71 eV and its dE/dP is 4.0 meV per GPa.", "The integral of the spin density's size, which is 1.16 μB per atom, changes by −0.13% when squeezed and by +0.14% when stretched, so d ln m/d ln V is 0.14.", "Its elastic constants didn't settle whether the structure is mechanically stable, and these results are for it with its symmetry kept.", "A slope of under 1 eV in the volume is within the method's error, so even its sign is unsure.", "The remaining notes are on the crystal's structure and ground state.", "Its Eu has a moment of about 6 μB, which marks it as trivalent, or nearly so. The real trivalent ion has no moment in its ground state, since its orbital moment, which is left out here, cancels its spin. r²SCAN+U also puts its one empty majority-spin 4f level at or just above the Fermi level, which closes any real gap or makes it far too narrow."]}, "run_times": {"this_property": ["r²SCAN+U relaxation in a fixed cell, 6 runs (64 atoms, 72 k-points, spin-polarised): from 47 s (1 step) to 3.6 min (5 steps) on 16 vCPUs, summing to 13 min.", "r²SCAN+U single point with band energies, 3 runs (64 atoms, 72 k-points, spin-polarised): from 2.8 min (bands at 74 k-points) to 4.9 min (bands at 57 k-points) on 16 vCPUs (Intel Xeon), summing to 11 min.", "Together these used 6.4 vCPU-hours."]}}